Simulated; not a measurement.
{"formula": "PdCu14Si", "space_group": "Amm2", "property": "plasma frequency and Fermi velocity", "method": {"name": "r²SCAN", "program": "The DFT code and BoltzTraP2 26.3.1", "known_error": "In our tests on 28 metals, its plasma frequencies missed the measured ones by 13% in the median and were mostly too high, most of all in the magnets Fe and FeSn, at 1.7 and 2.6 times the measured."}, "notes": ["BoltzTraP2 interpolated the bands from 3376 irreducible k-points. The sums over the Fermi surface are at 300 K, without spin–orbit coupling. The plasma frequency is Drude's, unscreened. All electrons are taken to have one mean free path λ, which isn't calculated. Correlations that make electrons heavier are left out."], "structure": {"cell": {"a": 8.357, "b": 5.045, "c": 8.901}, "sites": [["Pd", "2a", 0, 0, 0], ["Cu", "2b", 0.5, 0, 0.1771], ["Cu", "2b", 0.5, 0, 0.6742], ["Cu", "4c", 0.2469, 0, 0.3408], ["Cu", "4c", 0.2591, 0, 0.8379], ["Cu", "4d", 0, 0.2494, 0.7509], ["Cu", "4e", 0.5, 0.2474, 0.4256], ["Cu", "8f", 0.2543, 0.2477, 0.5907], ["Si", "2a", 0, 0, 0.503]], "relaxed_in": "r²SCAN", "starting_structure": "a calculated one from the Alexandria database"}, "values": {"plasma_frequency_eV": 5.59, "rms_fermi_velocity_1e5_m_per_s": 6.66, "resistivity_times_mean_free_path_1e-16_ohm_m2": 11.3, "lowest_plasma_frequency_eV": 5.5, "highest_plasma_frequency_eV": 5.67, "resistivity_times_mean_free_path_along_best_axis_1e-16_ohm_m2": 11.1, "resistivity_times_mean_free_path_along_worst_axis_1e-16_ohm_m2": 11.7}, "ground_state": {"method": "r²SCAN", "program": "dft", "energy_above_hull_meV_per_atom": 29, "magnetic_order": "none"}, "notes_on_the_results": {"notes": ["The plasma frequency is 5.67 eV along c, 5.58 along a and 5.50 along b, with a root mean square of 5.59. On their own k-mesh, these sums have 0.32 states per eV and atom at the Fermi level.", "The resistivity times λ is 11.1 × 10⁻¹⁶ Ω m² along a, 11.2 along c and 11.7 along b, with a harmonic mean of 11.3."]}, "run_times": {"this_property": ["r²SCAN single point with band energies, 17 runs (16 atoms, 256 k-points): from 31 s (bands at 78 k-points) to 3.0 min (bands at 483 k-points) on 16 vCPUs, summing to 27 min.", "BoltzTraP2, band interpolation and Boltzmann transport, 4 runs (16 atoms): from 6 s (6 bands, 78 irreducible k-points) to 18 s (7 bands, 1,328 irreducible k-points) on 4 vCPUs (AMD EPYC), summing to 45 s.", "BoltzTraP2, band interpolation and Boltzmann transport (16 atoms, 7 bands, 3,376 irreducible k-points): 37 s on 32 vCPUs (AMD EPYC).", "Together these used 7.5 vCPU-hours."]}}